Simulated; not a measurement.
{"formula": "La6BiSe3S2", "space_group": "C2/m", "property": "relaxed structure and formation energy", "method": {"name": "r²SCAN+rVV10", "program": "dft"}, "notes": ["A learned potential took the relaxation's first steps, and DFT finished it. No distortion of lower symmetry was looked for, except any that an order of spins or orbitals brings, so the crystal may be unstable against one.", "The values with spin–orbit coupling rest on a further run, with no atom moved. All the others leave it out.", "The hull is built from a list of measured and predicted phases of these elements, in the same method. Most of those were relaxed by a learned potential and then loosely by DFT, which in a few left the potential's cell as it was.", "Without spin–orbit coupling, which lowers free atoms of Tl, Pb, Bi and Po, the cohesive energy is too high.", "The states at the Fermi level are averaged over about 0.1 eV.", "A label such as La1 counts that element's sites, in the structure's order.", "The formation energy is relative to double hcp La, rhombohedral Bi, trigonal Se and orthorhombic S₈.", "Our list of phases has no other structure of this formula, so none was compared."], "values": {"formation_energy_eV_per_atom": -2.13, "energy_above_hull_meV_per_atom": 48, "cohesive_energy_eV_per_atom": 5.65, "band_gap_eV": 0.0, "states_at_fermi_level_per_eV_per_atom": 0.55, "unenhanced_sommerfeld_coefficient_mJ_per_K2_per_mol_of_atoms": 1.29, "density_g_per_cm3": 6.52, "volume_Å3_per_atom": 28.52, "magnetic_order": "none", "formation_energy_with_spin_orbit_eV_per_atom": -2.129, "band_gap_with_spin_orbit_eV": 0.0, "states_at_fermi_level_with_spin_orbit_per_eV_per_atom": 0.55, "dimensions_of_bonding": 3, "is_polar": false, "nearest_neighbours_Å": {"La–S": 2.94, "La–Se": 2.97, "La–Bi": 3.15}, "neighbours": {"La1": "3 S (1 at 2.94 and 2 at 2.99 Å) and 3 Se at 3.13 Å [LaS₃Se₃ octahedron, angles 86 to 93°]", "La2": "2 S at 2.99 Å, 3 Se (1 at 3.01 and 2 at 3.14 Å) and 1 Bi at 3.17 Å", "La3": "1 S at 2.97 Å, 3 Se (2 at 2.97 and 1 at 3.10 Å) and 2 Bi at 3.15 Å [LaSSe₃, with angles of 89, 93, 94 and 176°]", "Bi": "6 La (4 at 3.15 and 2 at 3.17 Å) [octahedron, angles 86 to 94°]", "Se1": "6 La (4 at 2.97 and 2 at 3.13 Å)", "Se2": "6 La at 3.01 to 3.14 Å", "S": "6 La (1 at 2.94, 1 at 2.97 and 4 at 2.99 Å)"}, "lowest_mixture_of_other_formulas": [{"formula": "La2SeS", "space_group": "R-3m", "share_of_atoms": 0.667, "formation_energy_eV_per_atom": -2.372, "structure_is_from": "Alexandria"}, {"formula": "LaBi", "space_group": "Fm-3m", "share_of_atoms": 0.167, "formation_energy_eV_per_atom": -1.305, "structure_is_from": "the Materials Project"}, {"formula": "LaSe", "space_group": "Fm-3m", "share_of_atoms": 0.167, "formation_energy_eV_per_atom": -2.274, "structure_is_from": "the Materials Project"}], "energy_above_that_mixture_meV_per_atom": 48}, "structure": {"cell": {"a": 18.817, "b": 4.322, "c": 8.651, "beta": 103.33}, "sites": [["La", "4i", 0.1707, 0, 0.5754], ["La", "4i", 0.1732, 0, 0.0993], ["La", "4i", 0.4935, 0, 0.7325], ["Bi", "2a", 0, 0, 0], ["Se", "2c", 0, 0, 0.5], ["Se", "4i", 0.3376, 0, 0.1684], ["S", "4i", 0.3314, 0, 0.6641]], "relaxed_in": "r²SCAN+rVV10", "before_relaxation": {"source": "a calculated one from the Alexandria database", "space_group": "C2/m", "cell": {"a": 18.869, "b": 4.327, "c": 8.712, "beta": 103.27}, "sites": [["La", "4i", 0.1706, 0, 0.5757], ["La", "4i", 0.1736, 0, 0.1003], ["La", "4i", 0.4931, 0, 0.7316], ["Bi", "2a", 0, 0, 0], ["Se", "2c", 0, 0, 0.5], ["Se", "4i", 0.3379, 0, 0.1678], ["S", "4i", 0.331, 0, 0.6631]]}}, "notes_on_the_results": {"notes": ["Through its 3 Se and 3 S, La1 shares edges with 12 La, and corners with 6 La (La–S/Se–La 174 to 180°). Through its 3 Se and 2 S, La2 shares edges with 8 La, and corners with 9 La (La–S/Se–La 93 to 178°). Through its 3 Se and 1 S, La3 shares edges with 5 La, and corners with 10 La (La–Se/S–La 93 to 180°). That count leaves out Bi.", "No lower state came from starting with parallel or opposed spins."], "on_the_method": {"known_error": "On compounds with a large volume per atom in our tests, it missed measured formation enthalpies by 0.06 eV per atom and volumes by 1.7% on average. Its competing phases and elements may have used any of our builds. Put on one zero, their energies agreed within 0.13 meV per atom in nine of ten, but about one magnetic run in fifty ended in another state."}}, "run_times": {"relaxation_and_ground_state": ["The learned potential PET-MAD, first guess at the structure, which DFT may not use (12 atoms): 14 s on 4 vCPUs (AMD EPYC).", "r²SCAN+rVV10 single point (12 atoms, 36 k-points, spin-polarised): 31 s on 4 vCPUs (AMD EPYC).", "r²SCAN+rVV10 single point, 11 runs (12 atoms): from 10 s (96 k-points, light settings) to 19 s (96 k-points, spin-polarised, light settings) on 16 vCPUs (AMD EPYC), summing to 2.7 min.", "r²SCAN+rVV10 relaxation (12 atoms, 135 k-points, 5 steps): 26 s on 16 vCPUs (AMD EPYC).", "r²SCAN+rVV10 single point with band energies (12 atoms, 135 k-points, bands at 196 k-points): 27 s on 16 vCPUs (AMD EPYC).", "r²SCAN+rVV10 single point with density of states (12 atoms, 80 k-points, 640-point k-mesh for the density of states): 26 s on 16 vCPUs (AMD EPYC).", "r²SCAN+rVV10+SOC single point with density of states (12 atoms, 80 k-points, 640-point k-mesh for the density of states): 94 s on 16 vCPUs (AMD EPYC).", "Together these used 93 vCPU-minutes."]}}